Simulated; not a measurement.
{"series": "Interstitial N at the dislocations of diamond", "what_changes": "the dislocation", "about": "These values are gathered from the members' own records, and the series may have further members that aren't given here. A pair of members is compared in the methods that have both. The methods disagree on it if two put it in opposite orders, each by more than any stated margin, and it's otherwise too close to tell if one is within that margin. Signs are counted likewise. A percentage is null where the mean size is within the margin. Agreement between methods doesn't show that they're right.", "quantities": [{"quantity": "the binding energy at the best place found, with the Fermi level at mid-gap unless a note says otherwise, in eV (positive for attraction)", "methods_and_checks": ["Plane-wave PAW DFT, on periodic arrays of dislocations 1 to 4 nm apart. r²SCAN relaxed the structures, and the other methods are single points. This kind of calculation missed its small check against measurements. In Si, r²SCAN binds neutral O 44% and neutral B 90% more strongly than measured, and neutral Au 53% more weakly, though measurements average over sites. A weaker check of sites, mostly against images of nitride alloys, passed with 9 of 10: in eight cases in GaN, AlN and diamond (four from one experiment) r²SCAN puts the solute on the observed side of the core, as its size alone would, and in GaN it picks the dislocation that gathers more Al, but not the one that gathers more Mg. Binding energies in other hosts, and the charge levels, are unchecked."], "members": [{"member": "30° Shockley partial", "r²SCAN": 4.34, "HSE06": 4.37, "dielectric-dependent r²SCAN hybrid": 4.43}, {"member": "90° Shockley partial (double period)", "note": "Its record lists doubts.", "r²SCAN": 6.96, "HSE06": 6.91, "dielectric-dependent r²SCAN hybrid": 7.03}, {"member": "Frank partial of interstitial type", "r²SCAN": 6.62, "HSE06": 6.56, "dielectric-dependent r²SCAN hybrid": 6.68}, {"member": "perfect 60° dislocation (glide set)", "note": "Its charge is −1 at the core and 0 in the perfect crystal.", "r²SCAN": 7.16, "HSE06": 7.02, "dielectric-dependent r²SCAN hybrid": 7.11}, {"member": "Lomer edge dislocation", "note": "Its charge is −1 at the core and 0 in the perfect crystal. Its record lists doubts.", "r²SCAN": 7.37, "HSE06": 7.25, "dielectric-dependent r²SCAN hybrid": 7.33}], "agreement": {"margin": 0.03, "all methods": {"on_each_member's_sign": {"agree": 5, "disagree": 0}, "on_each_pair's_order": {"agree": 10, "disagree": 0}}, "HSE06 against r²SCAN": {"on_each_member's_sign": {"agree": 5, "disagree": 0}, "on_each_pair's_order": {"agree": 10, "disagree": 0}, "mean_difference": -0.068, "mean_absolute_difference_as_percent_of_the_mean_size": 1.2, "mean_absolute_difference_in_changes_between_members_as_percent_of_their_mean_size": 6.2}, "dielectric-dependent r²SCAN hybrid against r²SCAN": {"on_each_member's_sign": {"agree": 5, "disagree": 0}, "on_each_pair's_order": {"agree": 10, "disagree": 0}, "mean_difference": 0.026, "mean_absolute_difference_as_percent_of_the_mean_size": 1.0, "mean_absolute_difference_in_changes_between_members_as_percent_of_their_mean_size": 5.9}}}]}